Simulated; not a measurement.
{"formula": "Fe2Se3S", "space_group": "Pm", "property": "second-order optical susceptibility", "method": {"name": "r²SCAN perturbation theory to third order, for the electrons at low frequency with the ions held", "program": "The DFT code for the response for the crystal's structure, with our own scripts for the figures over directions", "known_error": "In our tests on CdTe, ZnGeP₂, GaAs and ZnO, whose gaps in r²SCAN are under 1.5 eV, the largest entries were 1.2, 1.2, 1.35 and 3.2 times those measured with infrared light (ZnO's by Zu et al., arXiv:2304.14532), and a smaller entry was far rougher."}, "notes": ["The response has local fields but no excitons, and keeps r²SCAN's own gap, which is about 0.9 eV on its k-mesh, though a mesh can miss the band edges.", "d is half of χ⁽²⁾, in Voigt's notation with x along a, y along b and z normal to both. Symmetry, and Kleinman's at low frequency, gives the entries that aren't listed, and all change sign in the inverted crystal.", "A powder's d is Kurtz and Perry's root mean square over orientations, which ignores phase matching. The largest d is a size, without its sign."], "structure": {"cell": {"a": 4.704, "b": 3.534, "c": 5.674, "beta": 91.01}, "sites": [["Fe", "1a", 0, 0, 0], ["Fe", "1b", 0.4848, 0.5, 0.4875], ["Se", "1a", 0.2013, 0, 0.6242], ["Se", "1a", 0.7759, 0, 0.3632], ["Se", "1b", 0.6998, 0.5, 0.869], ["S", "1b", 0.2789, 0.5, 0.1254]], "relaxed_in": "r²SCAN", "starting_structure": "a calculated one from the Open Quantum Materials Database"}, "values": {"powder_d_pm_per_V": 28.0, "largest_d_with_pump_and_harmonic_polarised_alike_pm_per_V": 54.0, "light_polarised_for_that_d": "at θ = 65° from z and φ = 180° from x", "d_pm_per_V": {"d11": -43.6, "d13": -16.5, "d31": 13.6, "d12": -10.1, "d32": 9.59, "d33": -7.36}, "refractive_indices_for_light_polarised": {"along b": 3.926, "at θ = 14° from z and φ = 0° from x": 4.225, "at θ = 76° from z and φ = 180° from x": 4.478}, "miller_ratio_pm_per_V": 0.006}, "ground_state": {"method": "r²SCAN", "program": "dft", "energy_above_hull_meV_per_atom": 38, "magnetic_order": "none"}, "notes_on_the_results": {"notes": ["Miller's ratio is the powder's d over the cube of the mean linear susceptibility. The run bounds its own numerical error at 0.48 pm/V in an entry of d, which leaves out the errors of the cutoff and the PAW data.", "The structure was relaxed with older ones.", "The remaining notes are on the crystal's structure and ground state.", "At its size, the gap in r²SCAN is typically 20 to 40% too narrow, by our tests, and can be under half the real one."]}, "run_times": {"this_property": ["r²SCAN DFPT Raman tensors and χ⁽²⁾ with their ground state (6 atoms, 140 k-points, further k-points of its own for the field's response): 4.4 min on 16 vCPUs (Intel Xeon)."]}}